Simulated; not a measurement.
{"formula": "LuNi4B", "space_group": "P6/mmm", "property": "dilute substitutional solute", "of": {"solute": "Al"}, "method": {"name": "r²SCAN supercell, relaxed in a fixed cell and corrected for its strain", "program": "dft", "known_error": "In pure non-magnetic metals, plain r²SCAN missed 22 measured heats of solution by 0.13 eV on average and up to 0.5, 32 changes of volume by 0.6 Å³ and up to 3.8, with transition metals' the worst, and 18 bindings with a vacancy by 0.07 eV and up to 0.2, and all three heats at saturation were 0.3 to 0.7 eV too high; no compound was checked."}, "notes": ["One atom of Al took the place of one of Ni or Lu or B in a supercell of 96 atoms that repeats every 9.8 Å, and the atoms were relaxed in the fixed cell. Each of five unlike sites was calculated.", "An element's sites are numbered in the order in which the structure lists them."], "structure": {"cell": {"a": 4.883, "c": 6.868}, "sites": [["Lu", "1a", 0, 0, 0], ["Lu", "1b", 0, 0, 0.5], ["Ni", "2c", "1/3", "2/3", 0], ["Ni", "6i", 0.5, 0, 0.2906], ["B", "2d", "1/3", "2/3", 0.5]], "relaxed_in": "r²SCAN", "starting_structure": "a calculated one from the Materials Project"}, "values": {"replaces": "Ni", "site": ["Ni", "2c", "1/3", "2/3", 0], "heat_of_solution_from_its_element_eV": -1.36, "chemical_potential_of_the_replaced_atom_for_that_heat_from_its_element_eV": -0.3, "heat_of_solution_at_saturation_eV": -0.31, "change_of_volume_Å3_per_solute_atom": 3.8}, "ground_state": {"method": "r²SCAN", "program": "dft", "energy_above_hull_meV_per_atom": 0, "magnetic_order": "none"}, "notes_on_the_results": {"notes": ["Its heat of solution on Ni1 is −1.36 eV, counted from fcc Al (space group Fm-3m), so dissolving it gives off heat. That is for the growth of the host that favours the solute most, with a chemical potential, counted from the element at 0 K, of −0.30 eV for Ni, in equilibrium with solid LuNi₂B₂ (structure by analogy) and solid Lu₃Ni₇B₂ from the Materials Project. The heat would be −0.15 eV on Ni2, 0.05 eV on Lu2, 0.12 eV on Lu1 and 0.22 eV on B, in the growth that favours each. So those differences needn't be site preferences. The Al prefers the site of Ni1 to that of B by 2.07 eV where the host is grown poorest in Ni, the site of Ni1 to that of Lu2 by 1.10 eV where it is poorest in Lu, and the site of Ni1 to that of B by 1.35 eV where it is poorest in B. At saturation the heat on Ni1 is −0.31 eV, with chemical potentials, counted from the elements at 0 K, of −1.05 eV for Al and −0.30 eV for Ni, in equilibrium with solid NiAl from the Materials Project, solid LuNi₂B₂ (structure by analogy) and solid Lu₃Ni₇B₂ from the Materials Project. That heat depends on how stable solid LuNi₂B₂ really is, for which only a predicted structure was used. With little or no cost even then, it may dissolve far beyond the dilute limit, or form a compound that isn't listed.", "With the Al on Ni1, relaxing moves the nearest atoms: 9 Ni by between 0.08 Å inwards and 0.02 Å outwards; 3 Lu by 0.14 Å outwards. The Al stays on the site, and as nearest neighbours has 9 Ni at 2.46 to 2.74 Å and 3 Lu at 2.96 Å. By the cell's stress and the host's bulk modulus, each atom of Al would swell the crystal by 3.8 Å³, or 32% of a mean atom's volume. This state has no moments, and no run started with one on the solute.", "On Ni2 the Al would change the volume by +4.1 Å³, and has 2 B at 2.26 Å and 6 Ni at 2.33 to 2.43 Å. On Lu2 it would change the volume by −4.8 Å³, and has 12 Ni at 2.77 Å and 6 B at 2.87 Å. On Lu1 it would change the volume by −4.1 Å³, and has 18 Ni at 2.63 to 3.18 Å. On B it would change the volume by +10.5 Å³, and has 6 Ni at 2.23 Å and 3 B at 2.63 Å.", "No site between the atoms was calculated. Each cell was relaxed again after the Al had been pushed 0.3 Å off its place, so that no symmetry could hold it. That gained no more than 0.02 eV. A lower form may still have been missed. Zero-point motion and the entropy of vibrations are left out."]}, "run_times": {"this_property": ["Choice of a supercell: 2 s on 16 vCPUs (Intel Xeon).", "r²SCAN single point, 3 runs (12 atoms, 1,440 k-points): 38 to 42 s each on 4 vCPUs (Intel Xeon), summing to 2.0 min.", "r²SCAN single point, 10 runs (96 atoms): from 2.1 min to 15 min (both of those: 180 k-points) on 16 vCPUs (Intel Xeon), summing to 53 min.", "r²SCAN relaxation in a fixed cell, 15 runs (96 atoms, 18 k-points): from 42 s (4 steps) to 7.8 min (5 steps) on 16 vCPUs (Intel Xeon), summing to 48 min.", "Together these used 27 vCPU-hours.", "Its runs, timed or not, include those on the perfect crystal, but not any shared ones behind its elements' energies and its competing phases."]}}